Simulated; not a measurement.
{"conductor": "RuAl (CsCl type)", "boundary": "Σ3 (112)[1-10] symmetric tilt boundary", "disorientation_deg": 60.0, "guest": "Cu in place of Ru", "series": ["The resistance that guests add to the Σ3 (112)[1-10] symmetric tilt boundary of RuAl (CsCl type)", "The resistance that Cu adds to conductors' grain boundaries"], "method": "Landauer transmission at zero bias between two semi-infinite perfect crystals, from plane-wave PAW DFT in our DFT code, in r²SCAN, PBEsol and LAK (the meta-GGA of Lebeda, Aschebrock and Kümmel), all on one structure. The junction's potential comes from a slab of 78 atoms, with about 15 Å or more of each crystal, k-points that span 38 Å or more, a Gaussian smearing of 0.1 eV and no search for lower electronic states. Each crystal's potential comes from a bulk run of its own. The plane waves fade out smoothly around 450 eV in r²SCAN, 360 eV in PBEsol and 570 eV in LAK. The conductance per area, G, is averaged over the electrons' energies at 300 K, with the atoms at rest, and is summed over 707 inequivalent k-points in r²SCAN, which the program refined. With G₁ and G₂ the perfect crystals' ballistic conductances, the specific resistance is 1/G − (1/G₁ + 1/G₂)/2, a formula that takes the arriving electrons' directions to be randomised. 1 fΩ m² is 10⁻¹⁵ Ω m². Those sizes and methods are of the cell with 4.59 guests per nm². The clean boundary has the same cutoffs, in its own repeat.", "structure_found_by": "The clean boundary is flat, ordered and at 0 K. 1,492 trials on interatomic potentials, ranked by the learned potential PET-MAD, proposed its forms, at the crystal's own composition. r²SCAN relaxed the best in a periodic bicrystal, whose boundaries are about 14 Å apart, and this is the lowest that ended soundly, or the simplest that ties with it. It was then set between two perfect crystals at r²SCAN's lattice, which were held at the offset of that bicrystal's grains, and r²SCAN relaxed the 18 Å between them again, in a slab with about 7 Å or more of each. At 1.15 guests per nm², a learned potential proposed the guest's sites, r²SCAN relaxed 3 of them, and the lowest sound one was taken. Each denser cell starts from that site in a smaller repeat, with no new search, so it needn't be the lowest form at its coverage, and whether it would form wasn't calculated. Every cell was relaxed as a bicrystal with guests at one of its two boundaries, whose grains could part and slide, and then between perfect crystals as the clean one was. The guests are an ordered array, and not a random one. The dilute guest had no moment over 0.1 μB, so no cell has spin.", "tests": "On 15 ordered grain boundaries in 11 conductors, 25 Å of each crystal in the slab changed the resistance by at most 0.5%. Relaxing a region about 10 Å thicker around each of those boundaries changed its resistance by at most 2%. As a second code, SIESTA with TBtrans repeated 200 of our smaller ordered boundaries in PBEsol, on the same structures and by the same formula. Of those, 95 had a guest, and 183 were drawn at random. It gave no result on 2 more. Our DFT code's whole resistance differed from SIESTA's by a median 1.3%, and by at most 20%. In seven null tests, in which the guest was the host's own atom in a shaken supercell, the resistance came within 1.5% of the clean boundary's, and our margin for a real change is twice that. Without the refined run, what the guests add in the main method moved by a median 0.2% of the clean boundary's resistance, and by at most 3%, in 51 cells of 19 cases. A null test at copper's coherent twin was then 3.6% off, so without that run the margin is 7% at a boundary that reflects under a tenth.", "lab_check": "We found no usable measurement of what a known amount of an impurity adds to a boundary's resistance. On elemental metals' clean boundaries this method missed its lab check, as in earlier studies, since real polycrystals resisted up to several times as much.", "the_dilute_site": {"about": "In r²SCAN, PBEsol and RPBE, on r²SCAN's structures, scaled to each method's lattice, at a fixed length and at 0 K. A negative energy favours the boundary over the guest's lowest such site in the bulk. In 20 tests, twice the area moved such an energy by about 0.04 eV on average (3 to 6% of the mean size), and by 0.2 eV at most. The lab check above isn't of these energies.", "sort": "in place of Ru", "distance_from_the_boundary's_plane_A": 1.35, "segregation_energy_eV": {"r²SCAN": -0.11, "PBEsol": -0.15, "RPBE": -0.13}}, "by_coverage": [{"guests_per_nm2": 1.15, "guests'_spacing_along_their_rows_and_between_those_A": [9.9, 8.8], "doubts": ["Some of these results are doubtful; see the notes after them."], "results": {"r²SCAN": {"specific_resistance_fOhm_m2": 0.782, "conductance_per_fOhm_m2": 0.6592, "perfect_crystal's_ballistic_conductance_per_fOhm_m2": 1.36, "percent_of_channels_reflected": 51.6, "program's_estimate_of_the_k_sum's_error_in_the_conductance_percent": 0.8}, "PBEsol": {"specific_resistance_fOhm_m2": 0.749, "conductance_per_fOhm_m2": 0.675, "perfect_crystal's_ballistic_conductance_per_fOhm_m2": 1.37, "percent_of_channels_reflected": 50.6, "program's_estimate_of_the_k_sum's_error_in_the_conductance_percent": 0.8}, "LAK": {"specific_resistance_fOhm_m2": 0.821, "conductance_per_fOhm_m2": 0.6432, "perfect_crystal's_ballistic_conductance_per_fOhm_m2": 1.36, "percent_of_channels_reflected": 52.8, "program's_estimate_of_the_k_sum's_error_in_the_conductance_percent": 0.8}}, "clean_boundary's_specific_resistance_fOhm_m2": {"r²SCAN": 0.655, "PBEsol": 0.622, "LAK": 0.697}, "added_resistance_fOhm_m2": {"r²SCAN": 0.127, "PBEsol": 0.127, "LAK": 0.124}, "added_as_percent_of_the_clean": {"r²SCAN": 19, "PBEsol": 20, "LAK": 18}, "agreement": "All 3 methods with a value have it raise the resistance, by 18% to 20%.", "in_r²SCAN": {"guest's_neighbours_within_1.25_times_its_shortest_bonds_A": {"Al": [2.57, 2.61, 2.62, 2.62, 2.65, 2.72, 2.72], "Ru": [2.61, 2.86, 2.88, 2.88, 2.91, 2.91]}, "widening_over_the_clean_boundary_A": -0.01, "grains'_slide_from_the_start_A": 0.07, "largest_change_in_a_distance_under_3.5_A_from_the_start_A": 0.02, "guest's_Bader_charge_e": -0.59}, "notes_on_the_results": {"doubts": ["In r²SCAN and PBEsol and LAK this cell or the clean one lacks the second, refined self-consistent run, so their difference is less sure."]}}, {"guests_per_nm2": 2.29, "guests'_spacing_along_their_rows_and_between_those_A": [6.7, 6.5], "doubts": ["Some of these results are doubtful; see the notes after them."], "results": {"r²SCAN": {"specific_resistance_fOhm_m2": 0.957, "conductance_per_fOhm_m2": 0.5923, "perfect_crystal's_ballistic_conductance_per_fOhm_m2": 1.37, "percent_of_channels_reflected": 56.7, "program's_estimate_of_the_k_sum's_error_in_the_conductance_percent": 0.7}, "PBEsol": {"specific_resistance_fOhm_m2": 0.933, "conductance_per_fOhm_m2": 0.601, "perfect_crystal's_ballistic_conductance_per_fOhm_m2": 1.37, "percent_of_channels_reflected": 56.0, "program's_estimate_of_the_k_sum's_error_in_the_conductance_percent": 0.8}, "LAK": {"specific_resistance_fOhm_m2": 0.989, "conductance_per_fOhm_m2": 0.5809, "perfect_crystal's_ballistic_conductance_per_fOhm_m2": 1.37, "percent_of_channels_reflected": 57.4, "program's_estimate_of_the_k_sum's_error_in_the_conductance_percent": 0.7}}, "clean_boundary's_specific_resistance_fOhm_m2": {"r²SCAN": 0.655, "PBEsol": 0.622, "LAK": 0.697}, "added_resistance_fOhm_m2": {"r²SCAN": 0.301, "PBEsol": 0.311, "LAK": 0.292}, "added_as_percent_of_the_clean": {"r²SCAN": 46, "PBEsol": 50, "LAK": 42}, "agreement": "All 3 methods with a value have it raise the resistance, by 42% to 50%.", "in_r²SCAN": {"guest's_neighbours_within_1.25_times_its_shortest_bonds_A": {"Al": [2.58, 2.6, 2.63, 2.63, 2.65, 2.76, 2.76], "Ru": [2.6, 2.84, 2.85, 2.87, 2.92, 2.92]}, "widening_over_the_clean_boundary_A": -0.02, "grains'_slide_from_the_start_A": 0.23, "largest_change_in_a_distance_under_3.5_A_from_the_start_A": 0.14, "guest's_Bader_charge_e": -0.55}, "notes_on_the_results": {"doubts": ["In r²SCAN and PBEsol and LAK this cell or the clean one lacks the second, refined self-consistent run, so their difference is less sure."]}}, {"guests_per_nm2": 4.59, "guests'_spacing_along_their_rows_and_between_those_A": [4.2, 5.2], "doubts": ["Some of these results are doubtful; see the notes after them."], "results": {"r²SCAN": {"specific_resistance_fOhm_m2": 1.39, "conductance_per_fOhm_m2": 0.4705, "perfect_crystal's_ballistic_conductance_per_fOhm_m2": 1.37, "percent_of_channels_reflected": 65.6, "program's_estimate_of_the_k_sum's_error_in_the_conductance_percent": 0.7}, "PBEsol": {"specific_resistance_fOhm_m2": 1.39, "conductance_per_fOhm_m2": 0.4725, "perfect_crystal's_ballistic_conductance_per_fOhm_m2": 1.37, "percent_of_channels_reflected": 65.4, "program's_estimate_of_the_k_sum's_error_in_the_conductance_percent": 0.8}, "LAK": {"specific_resistance_fOhm_m2": 1.41, "conductance_per_fOhm_m2": 0.4669, "perfect_crystal's_ballistic_conductance_per_fOhm_m2": 1.36, "percent_of_channels_reflected": 65.8, "program's_estimate_of_the_k_sum's_error_in_the_conductance_percent": 0.8}}, "clean_boundary's_specific_resistance_fOhm_m2": {"r²SCAN": 0.655, "PBEsol": 0.622, "LAK": 0.697}, "added_resistance_fOhm_m2": {"r²SCAN": 0.739, "PBEsol": 0.763, "LAK": 0.712}, "added_as_percent_of_the_clean": {"r²SCAN": 113, "PBEsol": 123, "LAK": 102}, "agreement": "All 3 methods with a value have it raise the resistance, by 102% to 123%.", "in_r²SCAN": {"guest's_neighbours_within_1.25_times_its_shortest_bonds_A": {"Al": [2.56, 2.57, 2.61, 2.64, 2.64, 2.87, 2.87], "Ru": [2.6, 2.76, 2.76, 2.85, 2.85, 2.93]}, "widening_over_the_clean_boundary_A": -0.05, "grains'_slide_from_the_start_A": 0.53, "largest_change_in_a_distance_under_3.5_A_from_the_start_A": 0.31, "guest's_Bader_charge_e": -0.51}, "notes_on_the_results": {"doubts": ["From its start at the searched site the grains slid by 0.5 Å, and neighbours' distances changed by up to 0.3 Å. So the boundary has changed its form, and the added resistance includes that.", "In r²SCAN and PBEsol and LAK this cell or the clean one lacks the second, refined self-consistent run, so their difference is less sure."]}}], "the_boundary": {"about": "In r²SCAN, for the clean boundary in the periodic bicrystal. A bond joins unlike atoms within 3.23 Å. An atom is disturbed if its neighbours lie, as a root mean square, over a tenth of the shortest bond from their places in either grain.", "lattice_constants_A": [2.983, 2.983, 2.983], "energy_J_m2": 0.633, "excess_volume_A3_per_A2": 0.14, "repeat's_area_A2": 21.8, "the_boundary's_plane_is": "a mirror", "disturbed_atoms_per_nm2": 27.5, "net_bonds_missing_per_nm2": 9.2, "shortest_distances_A": {"bicrystal": {"Al–Al": 2.72, "Al–Ru": 2.53, "Ru–Ru": 2.51}, "bulk": {"Al–Al": 2.98, "Al–Ru": 2.58, "Ru–Ru": 2.98}}}, "structure_at_4.59_guests_per_nm2": {"guest's_place_among_the_atoms_between_counted_from_0": 12, "repeat_in_the_plane_A": [[4.2186, 0.0, 0.0], [0.0, 5.1668, 0.0]], "lower_crystal": {"fills_the_heights_below_A": 4.33, "vectors_A": [[4.2186, 0.0, 0.0], [0.0, 5.1668, 0.0], [-2.1093, 1.7223, 1.2178]], "atoms_A": [["Ru", 3.164, 3.45, 3.721], ["Al", 3.164, 4.311, 6.156]]}, "atoms_between_A": [["Al", 1.055, 2.58, 4.931], ["Ru", 1.055, -0.001, 4.939], ["Al", 3.164, 4.313, 6.164], ["Ru", 3.164, 1.727, 6.157], ["Ru", 1.055, 3.429, 7.357], ["Al", 1.055, 0.85, 7.382], ["Ru", 3.164, 0.01, 8.603], ["Al", 3.164, 2.61, 8.609], ["Al", 1.055, 4.306, 9.751], ["Ru", 1.055, 1.747, 9.833], ["Al", 3.164, 0.939, 10.912], ["Ru", 3.164, 3.528, 11.157], ["Cu", 1.055, 5.153, 12.18], ["Al", 1.055, 2.544, 12.217], ["Ru", 3.164, 1.274, 13.413], ["Al", 3.164, 3.86, 13.636], ["Ru", 1.054, 4.694, 14.736], ["Al", 1.055, 2.074, 14.857], ["Ru", 3.164, 2.947, 15.969], ["Al", 3.164, 0.368, 15.972], ["Al", 1.055, 3.775, 17.19], ["Ru", 1.055, 1.184, 17.221], ["Al", 3.164, 2.068, 18.406], ["Ru", 3.164, 4.647, 18.415], ["Ru", 1.055, 2.913, 19.633], ["Al", 1.055, 0.33, 19.642], ["Al", 3.164, 3.79, 20.849], ["Ru", 3.164, 1.205, 20.851], ["Al", 1.055, 2.062, 22.071], ["Ru", 1.055, 4.647, 22.071]], "upper_crystal": {"fills_the_heights_above_A": 22.679, "vectors_A": [[-4.2186, 0.0, 0.0], [0.0, -5.1668, 0.0], [2.1093, -1.7223, 1.2178]], "atoms_A": [["Ru", 3.164, 4.649, 18.417], ["Al", 3.164, 3.788, 20.853]]}}, "run_times": ["r²SCAN relaxation between two leads, in our DFT code (54 atoms): 11 s on one H200.", "r²SCAN relaxation of a bicrystal and its third vector, in our DFT code, 2 runs (88 to 176 atoms): 90 to 160 s each on 32 vCPUs (AMD EPYC, Intel Xeon).", "r²SCAN relaxation of a bicrystal and its third vector, in our DFT code, 2 runs (88 to 176 atoms): 8 to 10 s each on one H200.", "r²SCAN relaxation between two leads, in our DFT code, 2 runs (108 to 216 atoms): 15 to 18 s each on one H100.", "r²SCAN transmission in our DFT code, 3 runs (78 to 312 atoms): 55 to 158 s each on one H100.", "PBEsol transmission in our DFT code, 3 runs (78 to 312 atoms): 55 to 158 s each on one H100.", "LAK transmission in our DFT code, 3 runs (78 to 312 atoms): 63 to 207 s each on one H100.", "r²SCAN transmission in our DFT code (78 atoms): 172 s on 32 vCPUs (AMD EPYC).", "PBEsol transmission in our DFT code (78 atoms): 388 s on 32 vCPUs (Intel Xeon).", "LAK transmission in our DFT code (78 atoms): 343 s on 32 vCPUs (Intel Xeon).", "r²SCAN relaxation of a bicrystal and its third vector, in our DFT code, 2 runs (44 atoms): 29 to 35 s each on 16 vCPUs (AMD EPYC).", "r²SCAN relaxation between two leads, in our DFT code (54 atoms): 38 s on 32 vCPUs (AMD EPYC)."]}